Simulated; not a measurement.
{"formula": "Nb3Rh2Pd", "space_group": "P4/mmm", "property": "optical response and colour of a metal", "method": {"name": "r²SCAN", "program": "dft", "known_error": "In our tests on 21 metals, its reflectance near 633 nm missed the measured one by 4 percentage points in the median, but by 19 to 28 in copper, TiN and AuAl₂, and in an earlier test by 38 in VN."}, "notes": ["The spectrum is that of independent particles, without local fields or spin–orbit coupling. The free electrons' damping isn't calculated, but taken as 0.1 eV. The transitions between bands are smeared by 0.1 eV, and their lifetimes, which would smooth peaks and dips, are left out.", "A reflectance is a flat surface's at normal incidence, and the colour is that of its mirror reflection in daylight. They and ε are means over polarisations. The film is free-standing and has that mean ε, and the sunlight is AM1.5G. The sphere is far smaller than the wavelength, and a value for a range is a mean over photon energy.", "The lowest plasmon is taken as the first energy at which ε₁ rises through zero with an ε₂ under 2, or under 5 if that zero is sharp. The strongest peak of energy loss can lie far higher. Over 8 eV ε₁ often grazes zero, so the plasmon can be many eV wide, and another zero could have counted. Its energy hasn't been tested against measurement."], "structure": {"cell": {"a": 2.827, "c": 11.854}, "sites": [["Nb", "1a", 0, 0, 0], ["Nb", "2g", 0, 0, 0.3262], ["Rh", "2h", 0.5, 0.5, 0.165], ["Pd", "1d", 0.5, 0.5, 0.5]], "relaxed_in": "r²SCAN", "starting_structure": "a calculated one from the Alexandria database"}, "values": {"unscreened_plasma_energy_of_free_electrons_eV": 6.26, "least_unscreened_plasma_energy_over_polarisations_eV": 5.21, "polarisation_of_plasmon_and_onset": "across c", "lowest_plasmon_eV": 12.1, "interband_onset_eV": null, "reflectance_percent": {"450 nm": 56, "550 nm": 64, "633 nm": 63, "650 nm": 63}, "permittivity_at_633_nm": {"ε1": -5.7, "ε2": 31}, "interband_ε2": {"0.5 eV": 86, "0.75 eV": 45, "1 eV": 37, "1.25 eV": 33, "1.5 eV": 34, "2 eV": 31, "3 eV": 18, "5 eV": 13}, "plasmonic_quality_−ε1/ε2_at_633_nm": 0.18, "colour_CIELAB": {"L*": 84, "a*": -3, "b*": 6, "C*": 6}, "sunlight_absorbed_by_an_opaque_piece_percent": 33, "daylight_through_a_10_nm_film_percent": 15, "width_of_hyperbolic_range_eV": 0.0, "absorption_of_a_small_sphere_in_water_um2_per_um3": {"400 to 700 nm": 12, "700 to 1350 nm": 4.1}, "mean_interband_ε2_from_800_to_2500_nm": 42}, "ground_state": {"method": "r²SCAN", "program": "dft", "energy_above_hull_meV_per_atom": 20, "magnetic_order": "none"}, "notes_on_the_results": {"notes": ["The free electrons' plasma energy is 6.26 eV (6.7 across c and 5.2 along c). The plasmon is given for light polarised across c, where the crystal conducts best. With the transitions between bands, the lowest plasmon lies at 12.10 eV, where that polarisation's ε₁ rises through zero and ε₂, with the free electrons' part, is 1.6.", "For light polarised across c, the ε₂ of the transitions between bands is already over 1 at 0.3 eV, the lowest energy that is looked at, so no onset is given. A clear window, in which it stays under 1 just above the plasmon, is looked for only where the plasmon lies under 5 eV.", "At 633 nm, by axis, ε is −8.8 + 35i across c and 0.36 + 24i along c. Depending on the polarisation, it reflects 67% across c and 56% along c, a contrast of 11 points.", "The absorption of a small sphere of it in water has no strong, clear peak between 0.5 and 5 eV, but rises to 40 μm² per μm³ by 5 eV. The sphere's plasmon needs ε₁ near −3.5 and a small ε₂.", "From 2.67 eV to 4.43 eV, ε₁ is negative for one polarisation and positive for another, and that is the widest of several such stretches. But to count as hyperbolic it has to be larger in size than ε₂ in both, and no such range is 0.05 eV wide. Within that stretch it comes nearest at 2.96 eV, where ε is −6.6 + 20i across c and 3.9 + 15i along c."]}, "run_times": {"this_property": ["r²SCAN single point with independent-particle optics (6 atoms, 676 k-points, 338-point k-mesh for the optics, 108 bands, k·p interpolation between the k-points): 76 s on 4 vCPUs (AMD EPYC)."]}}